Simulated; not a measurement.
{"formula": "SrGa2O4", "space_group": "Ama2", "property": "surface energy and band edges", "of": {"face": "(0 1 0)", "terminations": ["Sr2O2, with Ga2O2 at 1.56 Å beneath it as cut", "Ga2O2, with O at 0.41 Å beneath it as cut"]}, "method": {"name": "r²SCAN on a slab, with HSE06 for the band edges that are marked so", "program": "dft", "known_error": "In our tests on ten faces, ionisation energies were on average 0.4 eV off in HSE06 and 0.8 in r²SCAN, and up to 1.1 and 1.7 too low (MgO), and seven faces' affinities 0.3 and 0.4 eV off on average, and up to 0.9 and 1.2; the surface energy is untested."}, "notes": ["The band edges are the crystal's own, and leave out the face's states in the gap, which either side may hold.", "The cut breaks 8.8 Sr–O (2.48 to 2.70 Å) and 4.4 Ga–O (1.84 Å) bonds per nm², besides 4.4 Sr–O (3.23 Å) contacts, for the two new faces together.", "The slab's two sides differ, so its energy and stress are their means, and any pair of numbers is in the order of the terminations.", "The slab is bare and stoichiometric. A learned potential (PET-OMat) chose its cut and starting positions, from which r²SCAN relaxed it, with its middle held. A reconstruction may have been missed.", "The remaining notes are on the crystal's structure and ground state.", "The gap in r²SCAN is typically 20 to 30% too narrow, by our tests."], "caution": "Some of these results are doubtful; see the notes after them.", "values": {"mean_surface_energy_J_per_m2": 1.16, "ionisation_energy_eV": [5.66, 7.29], "electron_affinity_eV": [2.24, 3.87], "ionisation_energy_hse06_eV": [6.45, 8.0], "electron_affinity_hse06_eV": [1.93, 3.48], "filled_surface_states_above_valence_top_eV": 0.7, "mean_tensile_surface_stress_averaged_over_directions_N_per_m": -0.6, "outer_atoms_move_out_from_slab_middle_A": [{"Sr": {"least": -0.58, "greatest": -0.12}, "O": 0.04}, {"Ga": -0.28, "O": 0.12}]}, "structure": {"cell": {"a": 8.59, "b": 8.982, "c": 5.317}, "sites": [["Sr", "4b", 0.25, 0.0053, 0], ["Ga", "8c", 0.0524, 0.1767, 0.4589], ["O", "4a", 0, 0, 0.3057], ["O", "4b", 0.25, 0.2195, 0.343], ["O", "8c", 0.0544, 0.1711, 0.8029]], "relaxed_in": "r²SCAN", "starting_structure": "a calculated one from the Open Quantum Materials Database", "slab": {"atoms": 70, "thickness_A": 22.5, "surface_cell": {"a": 5.32, "b": 8.59, "gamma": 90.0}}}, "ground_state": {"method": "r²SCAN", "program": "dft", "energy_above_hull_meV_per_atom": 28, "magnetic_order": "none"}, "notes_on_the_results": {"notes": ["Relaxing moves O atoms by up to 1.4 Å, so the values are of a face that has rearranged, and may no longer end as it was cut.", "The remaining notes are on the crystal's structure and ground state.", "The crystal lies 28 meV per atom above another structure of this formula, one from the Materials Project in space group P2_1/c."]}, "run_times": {"this_property": ["The learned potential PET-OMat, first guess at the structure, which DFT may not use (14 atoms): 7 s on 4 vCPUs (AMD EPYC).", "The learned potential PET-OMat, screening and relaxations of candidate slabs, 4 runs (at most 128 atoms): from 3.3 min (1 face) to 13 min (12 faces) on 16 vCPUs (AMD EPYC), summing to 24 min.", "r²SCAN single point, 17 runs: from 15 s (28 atoms, 16 k-points, cell with vacuum) to 10 min (140 atoms, 36 k-points, cell with vacuum) on 16 vCPUs, summing to 28 min.", "r²SCAN single point, 8 runs: from 11 s (14 atoms, 48 k-points) to 27 s (28 atoms, 36 k-points) on 4 vCPUs, summing to 2.7 min.", "r²SCAN relaxation in a fixed cell, 6 runs (cell with vacuum): from 22 s (28 atoms, 16 k-points, 6 steps) to 86 s (84 atoms, 8 k-points, 10 steps) on 16 vCPUs, summing to 4.4 min.", "r²SCAN single point with band energies, 3 runs (cell with vacuum): from 55 s (42 atoms, 16 k-points, bands at 38 k-points) to 2.0 min (84 atoms, 12 k-points, bands at 22 k-points) on 16 vCPUs (AMD EPYC), summing to 4.3 min.", "r²SCAN single point with band energies (14 atoms, 32 k-points, bands at 1 k-point): 10 s on 4 vCPUs (Intel Xeon).", "HSE06 single point with band energies (14 atoms, 32 k-points, bands at 2 k-points): 25 s on 16 vCPUs (AMD EPYC).", "HSE06 single point, 2 runs (cell with vacuum): 30 s (28 atoms, 9 k-points) and 63 s (42 atoms, 6 k-points) on 16 vCPUs (AMD EPYC).", "Together these used 17 vCPU-hours.", "These runs were for 6 cuts of its faces together."]}}